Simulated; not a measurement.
{"formula": "LuVO4", "space_group": "I4_1/amd", "property": "point defect", "of": {"defect": "interstitial V"}, "method": {"name": "DD-RSH-CAM supercell at one k-point, with the atoms held where r²SCAN left them after a search in PBEsol, and corrected for its size", "program": "VASP 6.6.1, with our DFT code for the band gap and the permittivities, and pydefect 0.10.1 for the correction", "known_error": "This sort of defect wasn't checked systematically, but donors' levels deeper than 0.1 eV were 0.4 eV from measured ones on average, and anion vacancies' 0.2 eV."}, "notes": ["Charges from +5 to −1 were calculated, in a supercell of 72 atoms whose images lie 9.9 Å apart. There, at one mean-value k-point, away from Γ, VASP relaxed 34 defect structures with PBEsol, and then, with r²SCAN, the best at each charge that the defect held. A relaxation stops, often at its first step in the second functional, once it is predicted to gain under 4 meV more in the first or 8 meV in the second, and that gain is counted. One that runs out of steps may have up to 50 meV left. The size correction (after Kumagai and Oba) uses a static permittivity of 9.4 to 16.0 by axis.", "Only its likeliest places were calculated, so a lower one may have been missed. Only the nearest neighbours are listed, so longer bonds may be left out.", "The remaining notes are on the crystal's structure and ground state.", "In our tests on thirteen oxides of pentavalent V, the gap in r²SCAN was from 13% narrower than the measured one to 30% wider, and more often wider."], "caution": "Some of these results are doubtful; see the notes after them.", "structure": {"origin_choice": 2, "cell": {"a": 7.016, "c": 6.215}, "sites": [["Lu", "4a", 0, 0.75, 0.125], ["V", "4b", 0, 0.25, 0.375], ["O", "16h", 0, 0.0631, 0.1996]], "relaxed_in": "r²SCAN", "starting_structure": "a measured one from the Crystallography Open Database"}, "values": {"host_band_gap_eV": 5.99, "stable_charges": null, "transition_levels": [{"charges": "+5/+4", "above_valence_band_eV": null, "below_conduction_band_eV": null}, {"charges": "+4/+3", "above_valence_band_eV": null, "below_conduction_band_eV": null}, {"charges": "+3/+1", "above_valence_band_eV": null, "below_conduction_band_eV": null}, {"charges": "+1/-1", "above_valence_band_eV": null, "below_conduction_band_eV": null}]}, "ground_state": {"method": "r²SCAN", "program": "our DFT code", "energy_above_hull_meV_per_atom": 0, "magnetic_order": "none"}, "notes_on_the_results": {"notes": ["VASP then ran DD-RSH-CAM on seven of the defect's structures and on the perfect cell, with the atoms held. Those are the states that were stable in r²SCAN or might become so, and the hybrid hasn't tested any other charge. The valence-band top is the perfect cell's highest level, moved by r²SCAN's step from its k-point to the true top, and the gap of 6.0 eV is DD-RSH-CAM's by our DFT code. DD-RSH-CAM's share of exact exchange falls from 100% at short range to 24% at long range, which is the inverse of the crystal's electronic permittivity, and is half way between at 0.3 Å. Where a band edge is made of d levels whose shell isn't full, DD-RSH-CAM's gap can be far too wide: by 1 to 3 eV in the monoxides from MnO to NiO (Liu et al., 2020, J. Phys.: Condens. Matter 32, 015502). In our tests it is 0.7 eV too wide in TiO₂, whose shell is empty, and in LiCoO₂, whose cobalt has no moment, it is 6.5 eV where HSE06 gives 4.2.", "As the Fermi level rises through the gap, the defect's charge seems to go from +5 to +4, then +3, then +1, then −1. (+5/+4) isn't settled, and came out 0.44 eV above the valence-band top and 5.55 eV below the conduction-band bottom. (+4/+3) isn't settled, and came out 1.04 eV above the valence-band top and 4.95 eV below the conduction-band bottom. (+3/+1) isn't settled, and came out 2.85 eV above the valence-band top and 3.14 eV below the conduction-band bottom. It takes more than one electron at once (negative U), and there the charge +2 lies 0.50 eV higher. (+1/−1) isn't settled, and came out 4.45 eV above the valence-band top and 1.54 eV below the conduction-band bottom. It takes more than one electron at once (negative U), and there the charge 0 lies 1.00 eV higher.", "Counting from the valence-band top, the study from r²SCAN's energies, in HSE06's gap of 4.5 eV, has (+5/+4) at 0.70 eV; (+4/+3) at 1.15 eV; (+3/+2) at 2.10 eV; (+2/+1) at 3.33 eV; (+1/−1) unsettled at 4.29 eV. That puts (+5/+4) 3.78 eV, (+4/+3) 3.32 eV, (+3/+2) 2.38 eV and (+2/+1) 1.14 eV below HSE06's conduction-band bottom. Not all of that study's levels are settled.", "At a charge of +3, with two unpaired electrons and 94% of the atoms' spin on one V, it has 6 O at 1.94 to 2.00 Å. At a charge of +4, with one unpaired electron and 85% of the atoms' spin on one V, it has 5 O at 1.65 to 1.99 Å, and one V atom has moved 1.3 Å away from it. At a charge of +1, with two unpaired electrons and 97% of the atoms' spin on three V, it has 6 O at 1.99 to 2.14 Å. At a charge of +5, it has 5 O at 1.63 to 1.98 Å, and one V atom has moved 1.3 Å away from it. At a charge of −1, with two unpaired electrons and 47% of the atoms' spin on one V, it has 6 O at 2.03 to 2.14 Å.", "At a charge of −1, DD-RSH-CAM leaves a force of 3.1 eV/Å, net of any in the perfect cell, on an atom, so that state might gain up to some tenths of an eV by relaxing.", "Where V has a partly filled d or f shell, its levels are less sure, since its structures and spins are r²SCAN's, and a hybrid too can misplace such a shell. At a charge of −1 the host's own atoms have taken moments in the hybrid, which the runs without spin lack. That can make it far too stable, so these levels and energies can't be trusted. At a charge of +5 the correction for the cell's size is 4.5 eV. It takes the charge as a point, and hasn't been tested here at so high a charge, so what rests on that state is less sure than usual."]}, "run_times": {"this_property": ["Our DFT code, r²SCAN DFPT permittivity and Born charges with their ground state (12 atoms, 4×4×4 k-mesh, further k-points of its own for the field's response): 43 s on 4 vCPUs (Intel Xeon).", "Our DFT code, RPA@r²SCAN dielectric matrix at one q-point with its ground state (12 atoms, 4 k-points, 638 empty bands, 150 eV screening cutoff): 16 s on 16 vCPUs (Intel Xeon).", "Our DFT code, DD-RSH-CAM single point (12 atoms, 32 k-points): 13 s on 16 vCPUs (AMD EPYC).", "Our DFT code, r²SCAN single point (12 atoms, 4×4×4 k-mesh): 7 s on 4 vCPUs (AMD EPYC).", "Our DFT code, HSE06 single point (12 atoms, 32 k-points): 12 s on 16 vCPUs (AMD EPYC).", "Our DFT code, r²SCAN single point with band energies (12 atoms, 5×5×5 k-mesh, bands at 4 k-points): 6 s on 4 vCPUs (AMD EPYC).", "Our DFT code, r²SCAN DFPT Γ-point phonons, permittivity and Born charges with their ground state (12 atoms, 4×4×4 k-mesh, further k-points of its own for the field's response): 11 s on 16 vCPUs (AMD EPYC).", "pydefect, finite-size charge corrections, 44 runs: 2 to 4 s each on 4 vCPUs, summing to 1.8 min.", "Its runs, timed or not, include those on the perfect crystal, and the semilocal search for the defect's structures."]}}